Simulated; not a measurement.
{"formula": "Ba12Pd5O2", "space_group": "C2/m", "property": "electric field gradients and quadrupole couplings", "method": {"name": "r²SCAN", "program": "dft", "known_error": "In our tests on 74 crystals, 83 quadrupole couplings of various elements lay typically 10% from the measured ones, and within 25% four times in five, though small ones can be far off."}, "notes": ["The gradients are for atoms at rest. Vzz is the tensor's principal value of largest size. A coupling is the size of eQVzz/h, for the isotope's tabulated quadrupole moment Q (Stone, IAEA, INDC(NDS)-0833, 2021). A site's number counts its element's sites in the structure's order."], "caution": "Some of these results are doubtful; see the notes after them.", "structure": {"cell": {"a": 17.831, "b": 8.168, "c": 9.945, "beta": 105.96}, "sites": [["Ba", "4i", 0.0065, 0, 0.3161], ["Ba", "4i", 0.4994, 0, 0.6925], ["Ba", "8j", 0.1524, 0.2461, 0.071], ["Ba", "8j", 0.1667, 0.2555, 0.5899], ["Pd", "2a", 0, 0, 0], ["Pd", "4i", 0.3164, 0, 0.16], ["Pd", "4i", 0.3208, 0, 0.6562], ["O", "4h", 0, 0.2489, 0.5]], "relaxed_in": "r²SCAN", "starting_structure": "a calculated one from the Alexandria database"}, "values": {"sites": {"Ba1": {"Vzz_1e21_V_per_m2": 14.1, "asymmetry": 0.47, "isotope": "137Ba", "quadrupole_coupling_size_MHz": 80.4, "highest_NQR_line_MHz": 41.7}, "Ba2": {"Vzz_1e21_V_per_m2": -1.81, "asymmetry": 0.61, "isotope": "137Ba", "quadrupole_coupling_size_MHz": 10.3, "highest_NQR_line_MHz": 5.49}, "Ba3": {"Vzz_1e21_V_per_m2": 2.33, "asymmetry": 0.45, "isotope": "137Ba", "quadrupole_coupling_size_MHz": 13.3, "highest_NQR_line_MHz": 6.88}, "Ba4": {"Vzz_1e21_V_per_m2": 7.23, "asymmetry": 0.82, "isotope": "137Ba", "quadrupole_coupling_size_MHz": 41.3, "highest_NQR_line_MHz": 22.9}, "Pd1": {"Vzz_1e21_V_per_m2": null}, "Pd2": {"Vzz_1e21_V_per_m2": null}, "Pd3": {"Vzz_1e21_V_per_m2": null}, "O": {"Vzz_1e21_V_per_m2": -0.34, "asymmetry": 0.93, "Vzz_axis": "along b", "isotope": "17O", "quadrupole_coupling_size_MHz": 0.211, "highest_NQR_line_MHz": 0.056}}}, "ground_state": {"method": "r²SCAN", "program": "dft", "energy_above_hull_meV_per_atom": 83, "magnetic_order": "none"}, "notes_on_the_results": {"notes": ["In 10²¹ V/m², Vzz comes out as −7.35 (asymmetry 0.39) at Pd1, +3.39 (asymmetry 0.01) at Pd2 and +2.27 (asymmetry 0.03) at Pd3. That isn't given as a value, since it's what is left of large parts that cancel, on which our codes have disagreed.", "By Löwdin's projections, O's p orbital along the axis of Vzz holds 1.67 electrons, and the two across it 1.66 each on average. These counts move charge from anions to cations, so they compare only between sites with like neighbours, and to about 0.03 electron. In our tests an imbalance of under 0.2 electron followed the gradient poorly.", "At Ba1, Ba2, Ba3 and Ba4, a coarser mesh of k-points may change the gradient by up to a quarter, or by 0.04 × 10²¹ V/m² where it is small.", "Where the asymmetry is near 1, Vzz's sign and axis say little."]}, "run_times": {"this_property": ["r²SCAN single point with electric field gradients, 2 runs (19 atoms): 22 s (135 k-points) and 71 s (300 k-points) on 16 vCPUs (Intel Xeon).", "r²SCAN single point (19 atoms, 135 k-points): 79 s on 16 vCPUs (Intel Xeon).", "Together these used 46 vCPU-minutes."]}}